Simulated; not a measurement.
{"formula": "La10Sn4O3", "space_group": "I4/mmm", "property": "electric field gradients and quadrupole couplings", "method": {"name": "r²SCAN", "program": "dft", "known_error": "In our tests on 74 crystals, 83 quadrupole couplings of various elements lay typically 10% from the measured ones, and within 25% four times in five, though small ones can be far off."}, "notes": ["The gradients are for atoms at rest. Vzz is the tensor's principal value of largest size. A coupling is the size of eQVzz/h, for the isotope's tabulated quadrupole moment Q (Stone, IAEA, INDC(NDS)-0833, 2021). A site's number counts its element's sites in the structure's order.", "Spin–orbit coupling is left out, which can move the gradients at and beside Sn. In our tests it moved some heavy elements' by next to nothing, and Bi's in Bi₂Se₃ by over half."], "values": {"sites": {"La1": {"Vzz_1e21_V_per_m2": -14.4, "asymmetry": 0.12, "Vzz_axis": "at right angles to c (towards a neighbouring O)", "isotope": "139La", "quadrupole_coupling_size_MHz": 71.8, "highest_NQR_line_MHz": 15.4}, "La2": {"Vzz_1e21_V_per_m2": -7.0, "asymmetry": 0.0, "Vzz_axis": "along c (towards a neighbouring O)", "isotope": "139La", "quadrupole_coupling_size_MHz": 34.8, "highest_NQR_line_MHz": 7.47}, "La3": {"Vzz_1e21_V_per_m2": -3.91, "asymmetry": 0.0, "Vzz_axis": "along c (towards a neighbouring O)", "isotope": "139La", "quadrupole_coupling_size_MHz": 19.5, "highest_NQR_line_MHz": 4.18}, "La4": {"Vzz_1e21_V_per_m2": -12.9, "asymmetry": 0.27, "Vzz_axis": "at right angles to c (towards a neighbouring O)", "isotope": "139La", "quadrupole_coupling_size_MHz": 64.1, "highest_NQR_line_MHz": 13.6}, "Sn1": {"Vzz_1e21_V_per_m2": -5.8, "asymmetry": 0.0}, "Sn2": {"Vzz_1e21_V_per_m2": 0.11, "asymmetry": 0.0}, "O1": {"Vzz_1e21_V_per_m2": 0.81, "asymmetry": 0.0, "isotope": "17O", "quadrupole_coupling_size_MHz": 0.499, "highest_NQR_line_MHz": 0.15}, "O2": {"Vzz_1e21_V_per_m2": 2.32, "asymmetry": 0.0, "isotope": "17O", "quadrupole_coupling_size_MHz": 1.44, "highest_NQR_line_MHz": 0.431}}}, "structure": {"cell": {"a": 5.006, "c": 37.282}, "sites": [["La", "4c", 0, 0.5, 0], ["La", "4e", 0, 0, 0.0682], ["La", "4e", 0, 0, 0.2125], ["La", "8g", 0, 0.5, 0.1358], ["Sn", "4e", 0, 0, 0.301], ["Sn", "4e", 0, 0, 0.4317], ["O", "2a", 0, 0, 0], ["O", "4e", 0, 0, 0.1389]], "relaxed_in": "r²SCAN", "starting_structure": "a calculated one from the Alexandria database"}, "ground_state": {"method": "r²SCAN", "program": "dft", "energy_above_hull_meV_per_atom": 23, "magnetic_order": "none"}, "notes_on_the_results": {"notes": ["At Sn1, Sn2, O1 and O2, a coarser mesh of k-points may change the gradient by up to a quarter, or by 0.04 × 10²¹ V/m² where it is small."]}, "run_times": {"this_property": ["r²SCAN single point with electric field gradients, 2 runs (17 atoms): 12 s (200 k-points) and 28 s (400 k-points) on 16 vCPUs."]}}